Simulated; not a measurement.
{"formula": "La2AuScTe5", "space_group": "Cmc2_1", "property": "Mössbauer parameters", "of": {"nucleus": "197Au"}, "method": {"name": "r²SCAN+rVV10", "program": "dft", "known_error": "Those of linear gold(I) were 11 to 38% too small, and those of square-planar gold(III) up to 1.9 mm/s off, most of all where the measured one is near zero."}, "notes": ["Spin–orbit coupling is left out, which can move the gradients at and beside Au and Te. In our tests it moved some heavy elements' by next to nothing, and Bi's in Bi₂Se₃ by over half.", "The remaining notes are on the crystal's structure and ground state.", "The ground state's band edges weren't searched for again with spin–orbit coupling, so its gap with that may be too wide. The ground state's two gaps alone don't show whether spin–orbit coupling has inverted the bands.", "Without spin–orbit coupling, a narrow gap in r²SCAN+rVV10 of a compound of Sb, Te, Hg or Tl can be too wide as well as too narrow."], "structure": {"cell": {"a": 4.347, "b": 18.966, "c": 12.997}, "sites": [["La", "4a", 0, 0.115, 0], ["La", "4a", 0, 0.1242, 0.3813], ["Au", "4a", 0, 0.4252, 0.2371], ["Sc", "4a", 0, 0.1871, 0.6803], ["Te", "4a", 0, 0.042, 0.6249], ["Te", "4a", 0, 0.2898, 0.0283], ["Te", "4a", 0, 0.3007, 0.343], ["Te", "4a", 0, 0.3484, 0.6885], ["Te", "4a", 0, 0.499, 0.9164]], "relaxed_in": "r²SCAN+rVV10", "starting_structure": "a calculated one from the Alexandria database"}, "values": {"sites": {"Au": {"isomer_shift_mm_per_s": null, "quadrupole_splitting_mm_per_s": 1.4, "Vzz_1e21_V_per_m2": 12.7, "asymmetry": 0.49, "Vzz_axis": "at 73° to its shortest bond (to Te)"}}}, "ground_state": {"method": "r²SCAN+rVV10", "program": "dft", "energy_above_hull_meV_per_atom": 37, "magnetic_order": "none"}, "notes_on_the_results": {"notes": ["The parameters are for atoms at rest. Velocities are for the γ ray of 77.3 keV. The splitting has the sign of eQVzz, for the ground level's tabulated quadrupole moment Q of +547 mb (Stone, IAEA, INDC(NDS)-0833, 2021).", "At Au the isomer shift comes out as +0.70 mm/s.", "By Löwdin's projections in the DFT code, Au's d orbitals hold 9.72 electrons, and dxy + dx²−y² − (dxz + dyz)/2 − dz² is +0.02, with z along the axis of Vzz. These counts move charge from anions to cations, so they compare only between sites with like neighbours, and to about 0.03 electron. A positive imbalance makes Vzz more positive, but uneven p orbitals, which aren't counted, often outweigh it.", "The isomer shift is against a source in Pt, from the density at the nucleus by a straight line that is fitted to the measured shifts of 12 sites. It misses those by nearly a fifth of their range, so the shift isn't given as a value."]}, "run_times": {"this_property": ["r²SCAN+rVV10 single point with electric field gradients (18 atoms, 80 k-points): 76 s on 4 vCPUs (Intel Xeon).", "r²SCAN+rVV10 single point (18 atoms, 80 k-points): 42 s on 16 vCPUs (AMD EPYC).", "Together these used 16 vCPU-minutes."]}}